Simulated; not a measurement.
{"formula": "CsCrF4", "space_group": "P-62m", "property": "electric field gradients and quadrupole couplings", "method": {"name": "r²SCAN+U (U = 1 eV on Cr)", "program": "dft", "known_error": "In our tests on 74 crystals, none a known magnet or with a U, 83 quadrupole couplings lay typically 10% from the measured ones, but small ones can be far off, and in four salts with nearly degenerate d orbitals Fe's Mössbauer splittings were mostly 1.6 to 3 times too large."}, "notes": ["The gradients are for atoms at rest. Vzz is the tensor's principal value of largest size. A coupling is the size of eQVzz/h, for the isotope's tabulated quadrupole moment Q (Stone, IAEA, INDC(NDS)-0833, 2021). A site's number counts its element's sites in the structure's order.", "The remaining notes are on the crystal's structure and ground state.", "In our tests on five chlorides and bromides, the gap in r²SCAN with a U was up to 1.5 eV too narrow. We have tested no fluoride, whose gap may be several eV too narrow.", "r²SCAN+U can choose the wrong magnetic order, or give one to a crystal that really has none."], "caution": "The crystal's structure or ground state is in some doubt; see the notes after the results.", "values": {"sites": {"Cs": {"Vzz_1e21_V_per_m2": -3.35, "asymmetry": 0.5, "isotope": "133Cs", "quadrupole_coupling_size_MHz": 0.277, "highest_NQR_line_MHz": 0.058}, "Cr": {"Vzz_1e21_V_per_m2": 3.9, "asymmetry": 0.02, "Vzz_axis": "along c (towards a neighbouring F)", "isotope": "53Cr", "quadrupole_coupling_size_MHz": 14.2, "highest_NQR_line_MHz": 7.08}, "F1": {"Vzz_1e21_V_per_m2": 13.6, "asymmetry": 0.02}, "F2": {"Vzz_1e21_V_per_m2": 10.8, "asymmetry": 0.19}, "F3": {"Vzz_1e21_V_per_m2": 8.96, "asymmetry": 0.02}}}, "structure": {"cell": {"a": 9.609, "c": 3.881}, "sites": [["Cs", "3f", 0.4272, 0, 0], ["Cr", "3g", 0.7746, 0, 0.5], ["F", "3f", 0.7785, 0, 0], ["F", "3g", 0.1676, 0, 0.5], ["F", "6k", 0.1613, 0.7219, 0.5]], "relaxed_in": "r²SCAN+U (U = 1 eV on Cr)", "starting_structure": "a measured one from the Crystallography Open Database"}, "ground_state": {"method": "r²SCAN+U", "program": "dft", "energy_above_hull_meV_per_atom": 0, "magnetic_order": "antiferromagnetic"}, "notes_on_the_results": {"notes": ["By Löwdin's projections, Cr's d orbitals hold 4.06 electrons, and dxy + dx²−y² − (dxz + dyz)/2 − dz² is +0.07, with z along the axis of Vzz. These counts move charge from anions to cations, so they compare only between sites with like neighbours, and to about 0.03 electron. A positive imbalance makes Vzz more positive, but uneven p orbitals, which aren't counted, often outweigh it.", "The gradients are those of the magnetic state, whose order, uneven filling of the orbitals or slight distortion can give a site a gradient or an asymmetry that the structure's symmetry forbids. Where it makes a site's atoms differ, the largest is given. Vzz runs from −3.35 to −3.21 at Cs. An NQR line leaves out the hyperfine field of that order, which would split it.", "The remaining notes are on the crystal's structure and ground state.", "In its magnetic order, a distortion shifts atoms by up to 0.01 Å, which is averaged out in the structure that is given."]}, "run_times": {"this_property": ["r²SCAN+U single point with electric field gradients (36 atoms, 80 k-points, spin-polarised): 54 s on 16 vCPUs (AMD EPYC).", "r²SCAN+U single point (36 atoms, 80 k-points, spin-polarised): 70 s on 16 vCPUs (AMD EPYC).", "Together these used 33 vCPU-minutes."]}}